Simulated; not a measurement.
{"formula": "GdCd4O(BO3)3", "space_group": "Cm", "property": "the gap and the moments in a hybrid functional", "method": {"name": "a hybrid functional, starting from the crystal as relaxed in r²SCAN", "program": "dft", "settings": {"hybrid": "B3LYP"}, "run_in": "B3LYP", "as_run": ["The DFT code calculated the crystal as relaxed in r²SCAN, with no atom moved and in its magnetic order, in B3LYP, which has 20% exact exchange at every range, with parameters fitted to molecules."], "in_general": "Bands and any moments are made self-consistent in the hybrid from the ground state's magnetic order, with atoms held and without spin–orbit coupling. The less a crystal screens, the more exact exchange it needs. In our tests against 125 nonmagnetic solids' measured gaps, HSE06 was mostly nearer where PBE0 gave under 5 eV, which averaged 0.5 too wide. PBE0 was nearer above. Beyond 6.5 eV both fell short. The DFT code gives the levels and the moments, and our own scripts find the band edges among them."}, "notes": ["The DFT code calculated the crystal as relaxed in r²SCAN, with no atom moved and in its magnetic order, in B3LYP, which has 20% exact exchange at every range, with parameters fitted to molecules."], "values": {"band_gap_by_B3LYP_in_eV": 4.05}, "structure": {"cell": {"a": 7.934, "b": 15.711, "c": 3.528, "beta": 100.12}, "sites": [["Gd", "2a", 0.0018, 0, -0.0058], ["Cd", "4b", 0.1435, 0.3874, 0.336], ["Cd", "4b", 0.2677, 0.1842, 0.6394], ["B", "2a", 0.3752, 0, 0.7082], ["B", "4b", 0.4579, 0.3036, 0.091], ["O", "2a", 0.2011, 0, 0.5849], ["O", "2a", 0.8224, 0, 0.4209], ["O", "4b", 0.0968, 0.1435, 0.0736], ["O", "4b", 0.298, 0.3255, 0.8963], ["O", "4b", 0.4614, 0.0764, 0.7691], ["O", "4b", 0.4797, 0.232, 0.3158]], "relaxed_in": "r²SCAN", "starting_structure": "a measured one from the Crystallography Open Database"}, "notes_on_the_results": {"notes": ["Band gap (B3LYP): 4.05 eV, indirect. The least direct gap is 4.12 eV. That is in the zone of the magnetic cell, which is twice as large as the crystal's primitive cell and folds its bands. r²SCAN's own gap is 2.63 eV, and its least direct gap is 2.72 eV.", "Moments in B3LYP: Gd 6.84 (6.84 before) μB, with a net moment of 0.00 μB per formula unit."]}, "run_times": {"this_calculation": ["B3LYP single point with band energies (36 atoms, 3×3×3 k-mesh, bands at 5 k-points, spin-polarised): 78 s on 32 vCPUs (AMD EPYC)."]}}